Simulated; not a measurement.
{"formula": "Zr3Co2RuGa3", "space_group": "P-62m", "property": "electric field gradients and quadrupole couplings", "method": {"name": "r²SCAN", "program": "dft", "known_error": "In our tests on 74 crystals, none a known magnet or with a U, 83 quadrupole couplings lay typically 10% from the measured ones, but small ones can be far off, and in four salts with nearly degenerate d orbitals Fe's Mössbauer splittings were mostly 1.6 to 3 times too large."}, "notes": ["The gradients are for atoms at rest. Vzz is the tensor's principal value of largest size. A coupling is the size of eQVzz/h, for the isotope's tabulated quadrupole moment Q (Stone, IAEA, INDC(NDS)-0833, 2021).", "The gradients are those of the magnetic state, whose order, uneven filling of the orbitals or slight distortion can give a site a gradient or an asymmetry that the structure's symmetry forbids. Where it makes a site's atoms differ, the largest is given. An NQR line leaves out the hyperfine field of that order, which would split it.", "The remaining notes are on the crystal's structure and ground state.", "r²SCAN puts the magnetic metals Cr, Fe and Co too low in energy beside many of their compounds, so one that has been made can seem unstable, most of all where that element is among its competing phases.", "r²SCAN can give a metal moments that are too large, or that the real one lacks, and can choose the wrong order."], "caution": "Some of these results are doubtful; see the notes after them.", "structure": {"cell": {"a": 7.126, "c": 3.263}, "sites": [["Zr", "3f", 0.3951, 0, 0], ["Co", "2d", "1/3", "2/3", 0.5], ["Ru", "1a", 0, 0, 0], ["Ga", "3g", 0.7193, 0, 0.5]], "relaxed_in": "r²SCAN", "starting_structure": "a calculated one from the Open Quantum Materials Database"}, "values": {"sites": {"Zr": {"Vzz_1e21_V_per_m2": 1.28, "asymmetry": 0.22, "isotope": "91Zr", "quadrupole_coupling_size_MHz": 5.43, "highest_NQR_line_MHz": 1.61}, "Co": {"Vzz_1e21_V_per_m2": 8.31, "asymmetry": 0.0, "isotope": "59Co", "quadrupole_coupling_size_MHz": 84.4, "highest_NQR_line_MHz": 18.1}, "Ru": {"Vzz_1e21_V_per_m2": 14.6, "asymmetry": 0.0, "isotope": "101Ru", "quadrupole_coupling_size_MHz": 162, "highest_NQR_line_MHz": 48.6}, "Ga": {"Vzz_1e21_V_per_m2": 4.95, "asymmetry": 0.35, "Vzz_axis": "along c", "isotope": "69Ga", "quadrupole_coupling_size_MHz": 20.5, "highest_NQR_line_MHz": 10.4}}}, "ground_state": {"method": "r²SCAN", "program": "dft", "energy_above_hull_meV_per_atom": 26, "magnetic_order": "antiferromagnetic"}, "notes_on_the_results": {"notes": ["By Löwdin's projections, Ga's p orbital along the axis of Vzz holds 0.75 electrons, and the two across it 0.87 each on average. These counts move charge from anions to cations, so they compare only between sites with like neighbours, and to about 0.03 electron. In our tests an imbalance of under 0.2 electron followed the gradient poorly.", "At Zr, Co and Ru, a coarser mesh of k-points may change the gradient by up to a quarter, or by 0.04 × 10²¹ V/m² where it is small."]}, "run_times": {"this_property": ["r²SCAN single point with electric field gradients, 2 runs (9 atoms, spin-polarised): 1.8 min (1,620 k-points) and 2.9 min (3,600 k-points) on 16 vCPUs (AMD EPYC).", "r²SCAN single point (9 atoms, 735 k-points, spin-polarised): 45 s on 16 vCPUs (AMD EPYC).", "Together these used 86 vCPU-minutes."]}}